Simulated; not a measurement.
{"reaction": "BFCl2 → BCl2 + F", "what": "Loss of F from dichlorofluoroborane as a radical, in the gas", "about": "Each species is calculated as one uncharged molecule in vacuum, in its lowest form found, whatever its form in a real solid, liquid or vapour. Molecules are chosen to fill series, and some have never been made.", "series": ["Loss of F from MFCl2 as a radical, in the gas", "Loss of X from BCl2X as a radical, in the gas", "Loss of F from BFZ2 as a radical, in the gas", "Loss of F from BFₙCl₃₋ₙ as a radical, in the gas"], "method": {"program": "The DFT code, in Gaussian basis sets, with all electrons and scalar relativity (X2C).", "structures": "Shapes, conformers and spins were searched with the learned potential OrbMol-v2. The lowest few of each spin were then relaxed in PBE0-D3(BJ), which also gave the harmonic vibrations. That used x2c-TZVPPall on C and H, and the energies' basis on other atoms.", "energies": "Single points on those structures, each with a search for lower electronic states, in x2c-TZVPPall (quadruple zeta from K on) with added diffuse functions, and with no counterpoise correction. Open shells are unrestricted, and so is a singlet where that lowers it. Each species has the spin that is lowest in ωB97M-V, which is the main method. ωB97M(2) is a double hybrid.", "CCSD(T)": "On restricted Hartree–Fock orbitals, in x2c-TZVPPall, plus MP2's change on going to x2c-QZVPPall with added diffuse functions. Hf to Hg instead have cc-pwCVTZ-PP and cc-pwCVQZ-PP, with core potentials. The valence is correlated, with any shells just under it, and the rest is frozen. It isn't extrapolated to a complete basis.", "thermal_terms": "An ideal gas at 1 bar, of rigid rotors with PBE0-D3(BJ)'s unscaled harmonic vibrations. The entropy of modes under about 100 cm⁻¹ is damped by Grimme's formula. Only one conformer counts, so entropies and free energies of floppy molecules are rough. All the methods share these terms, and the spin–orbit shift.", "charges_and_bond_orders": "Intrinsic charges and spin populations come from the DFT code's own form of intrinsic atomic orbitals, and bond orders are Wiberg–Mayer indices in similar orbitals.", "spin_orbit_coupling": "Only degenerate radicals' first-order lowering is counted, from their PBE0 orbitals, or for a free atom from the DFT code's built-in PBE atom."}, "check_against_measurements": "This reaction counts as unchecked, as the check had too few cases like it. On 36 measured main-group bond enthalpies (nearly all to H, halogens or alkyls, and none of them to Ga or In), ωB97M-V is off by a mean of 10 kJ/mol (3.1%), and passes the marks that were set beforehand.", "check_of_the_search": "Of 139 random reactions that were searched again, with 2.5 times the effort and other random starts, 0 of 263 species and 2 of 32 saddles came out over 4 kJ/mol lower. The largest fall in a barrier was 41 kJ/mol (13%). The reaction enthalpies moved by a mean of 0.1 kJ/mol (0.04%). That leaves out 1 whose repeat hadn't ended.", "products_less_reactants": {"enthalpy_at_298_K_kJ_per_mol": {"ωB97M-V": 695.8, "PBE0-D3(BJ)": 670.8, "r²SCAN-D4": 671.6, "ωB97M(2)": 689.0, "CCSD(T)": 686.4}, "agreement": "The 5 values agree on its sign. They span 25 kJ/mol, or 4% of ωB97M-V's.", "its_parts_kJ_per_mol": {"ωB97M-V electronic energy": 705.0, "spin–orbit shift": -1.7, "PBE0-D3(BJ) zero-point energy": -12.4, "heating to 298 K": 4.8}, "PBE0-D3(BJ)_entropy_at_298_K_J_per_mol_K": 142, "ωB97M-V_Gibbs_energy_at_1_bar_kJ_per_mol": {"298 K": 654, "500 K": 625, "700 K": 595}, "D3(BJ)_dispersion's_part_of_PBE0's_value_kJ_per_mol": 1.3}, "the_broken_bond_in_PBE0-D3(BJ)": {"ligand": "F", "distances_Å": {"B–F": 1.31}, "bond_order": 0.99, "relaxed_force_constant_N_per_m": 697, "ligand's_intrinsic_charge_e": -0.33, "ligand's_Bader_charge_e": -0.83, "electronic_energy_to_part_the_unrelaxed_fragments_kJ_per_mol": 681, "their_relaxation_afterwards_kJ_per_mol": {"the rest": -2, "the ligand": 0}}, "ceilings_on_the_rate": {"method": "A rough ceiling, as no path was searched: the equilibrium constant, times the rate at which the two products would rejoin if every collision of hard spheres 5 Å across did so, and at most kT/h. A barrier to rejoining, a change of spin or the need to line up makes the real rate lower, perhaps by powers of ten. It's the forward rate alone, in the high-pressure limit, so a small molecule at a reactor's pressure can be far slower, and a surface far faster. The rates aren't checked against measurements, and an error of 10 kJ/mol changes one 8-fold at 300 °C. The methods share their entropies, whose error can be tenfold too, and isn't in the spread.", "200 °C": {"log10_of_the_rate_per_s": {"ωB97M-V": -59.4, "PBE0-D3(BJ)": -56.6, "r²SCAN-D4": -56.7, "ωB97M(2)": -58.6, "CCSD(T)": -58.4}, "spread_across_methods_in_powers_of_ten": 2.8, "in_ωB97M-V": {"set_by": "the products' parting", "ΔH_kJ_per_mol": 697, "log10_of_the_prefactor_of_exp(−ΔH/RT)_per_s": 17.6}}, "300 °C": {"log10_of_the_rate_per_s": {"ωB97M-V": -46.0, "PBE0-D3(BJ)": -43.7, "r²SCAN-D4": -43.8, "ωB97M(2)": -45.4, "CCSD(T)": -45.2}, "spread_across_methods_in_powers_of_ten": 2.3, "in_ωB97M-V": {"set_by": "the products' parting", "ΔH_kJ_per_mol": 697, "log10_of_the_prefactor_of_exp(−ΔH/RT)_per_s": 17.5}}, "400 °C": {"log10_of_the_rate_per_s": {"ωB97M-V": -36.6, "PBE0-D3(BJ)": -34.7, "r²SCAN-D4": -34.7, "ωB97M(2)": -36.1, "CCSD(T)": -35.9}, "spread_across_methods_in_powers_of_ten": 1.9, "in_ωB97M-V": {"set_by": "the products' parting", "ΔH_kJ_per_mol": 698, "log10_of_the_prefactor_of_exp(−ΔH/RT)_per_s": 17.5}}}, "species": [{"species": "BFCl2", "name": "dichlorofluoroborane", "formula": "BCl2F", "spin": "singlet", "starts_relaxed": {"by the learned potential": 16, "by DFT, until clearly higher": 3}, "in_PBE0-D3(BJ)": {"bonds_to_the_centre": [{"ligand": "F", "count": 1, "distances_Å": {"B–F": 1.31}, "bond_order": 0.99, "relaxed_force_constant_N_per_m": 697, "ligand's_intrinsic_charge_e": -0.33}, {"ligand": "Cl", "count": 2, "distances_Å": {"B–Cl": 1.739}, "bond_order": 1.21, "relaxed_force_constant_N_per_m": 370, "ligand's_intrinsic_charge_e": -0.07}], "angles_degrees": {"Cl–B–Cl": [121], "Cl–B–F": [119]}, "centre's_charge_e": {"intrinsic": 0.47, "Bader": 2.23}, "dipole_moment_D": 0.29, "highest_filled_level_eV": -9.45, "orbital_gap_eV": 8.34, "zero_point_energy_kJ_per_mol": 24.3, "entropy_at_298_K_J_per_mol_K": 287, "strongest_harmonic_infrared_bands_[cm⁻¹,km/mol]": [[364, 6], [525, 18], [564, 4], [1005, 486], [1342, 313]], "atoms_Å": "B 0.000 0.000 0.000; F -1.247 -0.398 -0.054; Cl 0.866 -0.121 1.503; Cl 0.752 0.638 -1.432"}}, {"species": "BCl2", "name": "boron dichloride", "formula": "BCl2", "spin": "doublet", "⟨S²⟩_in_ωB97M-V": 0.752, "starts_relaxed": {"by the learned potential": 8, "by DFT, until clearly higher": 3}, "in_PBE0-D3(BJ)": {"bonds_to_the_centre": [{"ligand": "Cl", "count": 2, "distances_Å": {"B–Cl": 1.719}, "bond_order": 1.35, "relaxed_force_constant_N_per_m": 373, "ligand's_intrinsic_charge_e": -0.01}], "angles_degrees": {"Cl–B–Cl": [125]}, "centre's_charge_e": {"intrinsic": 0.02, "Bader": 1.42}, "centre's_intrinsic_spin_population": 0.88, "dipole_moment_D": 0.28, "highest_filled_level_eV": -6.45, "orbital_gap_eV": 4.4, "zero_point_energy_kJ_per_mol": 11.9, "entropy_at_298_K_J_per_mol_K": 270, "strongest_harmonic_infrared_bands_[cm⁻¹,km/mol]": [[282, 1], [703, 19], [1008, 388]], "atoms_Å": "B 0.000 0.000 0.000; Cl -1.614 -0.338 0.486; Cl 0.955 -0.980 -1.041"}}, {"species": "F", "name": "fluorine atom", "formula": "F", "smiles": "[F]", "spin": "doublet", "⟨S²⟩_in_ωB97M-V": 0.752}], "run_times": ["search over shapes, conformers and spins, with the learned potential OrbMol-v2, 2 runs (3 to 4 atoms): 9 to 12 s each on 4 vCPUs (AMD EPYC, Intel Xeon).", "PBE0-D3(BJ) relaxations and vibrations, in the DFT code, 3 runs (1 to 4 atoms): 4 to 58 s each on 4 vCPUs (AMD EPYC, Intel Xeon).", "single points in four functionals, with PBE0's charges and bond orders, in the DFT code, 3 runs (1 to 4 atoms): 3 to 16 s each on 4 vCPUs (AMD EPYC).", "CCSD(T) in a triple-zeta basis, and MP2 in a quadruple-zeta one, in the DFT code, 3 runs (1 to 4 atoms): 4 to 10 s each on 4 vCPUs (AMD EPYC).", "PBE0-D3(BJ) single points of the two unrelaxed fragments, in the DFT code (3 atoms): 8 s on 4 vCPUs (AMD EPYC)."]}